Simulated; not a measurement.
{"formula": "Li2AgSb", "space_group": "F-43m", "property": "surface energy and band edges", "of": {"face": "(1 1 1)", "terminations": ["half a plane of Li, with Li at 0.95 Å and Sb at 1.91 Å beneath it as cut", "half a plane of Li, with Ag at 0.95 Å beneath it as cut"]}, "method": {"name": "r²SCAN on a slab", "program": "dft"}, "notes": ["The cut leaves half of one plane on each side, and a face that ends in a whole plane can have very different values.", "The slab's two sides differ, so its energy and stress are their means, and any pair of numbers is in the order of the terminations.", "The slab is bare and stoichiometric. A learned potential (PET-OMat) chose its cut and starting positions, from which r²SCAN relaxed it, with its middle held.", "The values leave out spin–orbit coupling.", "The remaining notes are on the crystal's structure and ground state.", "With spin–orbit coupling a gap in r²SCAN is usually too narrow, so it needn't be nearer the real one than the gap without."], "caution": "Some of these results are doubtful; see the notes after them.", "values": {"mean_surface_energy_J_per_m2": null, "ionisation_energy_eV": null, "electron_affinity_eV": null}, "structure": {"cell": {"a": 6.615}, "sites": [["Li", "4a", 0, 0, 0], ["Li", "4c", 0.25, 0.25, 0.25], ["Ag", "4b", 0.5, 0.5, 0.5], ["Sb", "4d", 0.75, 0.75, 0.75]], "relaxed_in": "r²SCAN", "starting_structure": "a measured one from the Crystallography Open Database", "slab": {"atoms": 48, "thickness_A": 22.9, "surface_cell": {"a": 4.68, "b": 8.1, "gamma": 90.0}}}, "ground_state": {"method": "r²SCAN", "program": "dft", "energy_above_hull_meV_per_atom": 0, "magnetic_order": "none"}, "notes_on_the_results": {"notes": ["More than 3.5 Å below the face, neighbouring atoms move 0.5 Å against each other as the slab relaxes, so it may no longer be a piece of this crystal. So its figures are unreliable, and none is given as a value.", "The cut breaks 5.3 Ag–Sb (2.86 Å) and 5.3 Li–Sb (2.86 Å) bonds per nm², besides 26.4 Li–Ag (2.86 to 3.31 Å), 15.8 Li–Sb (3.31 Å) and 10.6 Li–Li (2.86 Å) contacts, for the two new faces together.", "The remaining notes are on the crystal's structure and ground state.", "Learned potentials relaxed some other structures of this formula and put them higher, and DFT didn't calculate them, so one may still be lower.", "Without spin–orbit coupling, a narrow gap in r²SCAN of a compound of Sb, Te, Hg or Tl can be too wide as well as too narrow."], "on_the_method": {"known_error": "None applies, since it gives no value."}}, "run_times": {"this_property": ["The learned potential PET-OMat, first guess at the structure, which DFT may not use (4 atoms): 6 s on 4 vCPUs (AMD EPYC).", "The learned potential PET-OMat, screening and relaxations of candidate slabs, 3 runs (at most 128 atoms): from 31 s (1 face) to 2.3 min (8 faces) on 16 vCPUs (AMD EPYC), summing to 3.8 min.", "r²SCAN relaxation in a fixed cell, 6 runs (cell with vacuum): from 25 s (28 atoms, 20 k-points, 4 steps) to 3.3 min (88 atoms, 9 k-points, 5 steps) on 16 vCPUs (Intel Xeon), summing to 7.5 min.", "r²SCAN single point, 9 runs: from 11 s (4 atoms, 324 k-points) to 73 s (28 atoms, 30 k-points, cell with vacuum) on 4 vCPUs (Intel Xeon), summing to 4.9 min.", "r²SCAN single point, 16 runs: from 22 s (24 atoms, 144 k-points, cell with vacuum) to 6.9 min (88 atoms, 36 k-points, cell with vacuum) on 16 vCPUs (Intel Xeon), summing to 22 min.", "r²SCAN single point with band energies, 3 runs (cell with vacuum): from 80 s (40 atoms, 30 k-points, bands at 22 k-points) to 2.7 min (48 atoms, 24 k-points, bands at 22 k-points) on 16 vCPUs, summing to 6.0 min.", "r²SCAN single point with band energies (4 atoms, 6×6×6 k-mesh, bands at 1 k-point): 6 s on 4 vCPUs (Intel Xeon).", "HSE06 single point with band energies (4 atoms, 6×6×6 k-mesh, bands at 1 k-point): 11 s on 16 vCPUs (AMD EPYC).", "HSE06 single point, 2 runs (cell with vacuum): 45 s (28 atoms, 12 k-points) and 3.9 min (56 atoms, 4 k-points) on 16 vCPUs (Intel Xeon).", "Together these used 12 vCPU-hours.", "These runs were for 5 cuts of its faces together."]}}